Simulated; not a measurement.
{"formula": "NiAuS2", "space_group": "R-3m", "property": "magnetic ground state among collinear orders", "method": {"name": "r²SCAN", "program": "dft", "known_error": "On metals of V to Ni other than oxides and halides in our tests, it told rightly whether a magnet has a net moment or is an antiferromagnet in 82 of 96, made strong magnets' net moments 14% too large on average, and gave moments to 13 of 22 that have no magnetic order. Its competing phases and elements may have used any of our builds. Put on one zero, their energies agreed within 0.13 meV per atom in nine of ten, but about one magnetic run in fifty ended in another state."}, "notes": ["The moments are spins alone, and a site's is that within a sphere whose radius is about 0.4 of its atom's shortest bond.", "The values with spin–orbit coupling rest on a further run, with no atom moved and the spins started along c. All the others leave it out.", "Plain r²SCAN's moments in the antiferromagnetic metals that we tested were about right where the measured ones are large, but 1 to 2 μB too high where those are about 2 μB or less. Plain r²SCAN also gives moments, small or large, to many metals that have no magnetic order.", "Without a U, r²SCAN can turn an insulating sulfide or selenide with moments into a metal, as r²SCAN did GaV₄S₈ in our tests, though most such metals had no gap in HSE06 either."], "caution": "Some of these results are doubtful; see the notes after them.", "structure": {"cell": {"a": 3.41, "c": 20.977}, "sites": [["Ni", "3a", 0, 0, 0], ["Au", "3b", 0, 0, 0.5], ["S", "6c", 0, 0, 0.3904]], "relaxed_in": "r²SCAN", "starting_structure": "a calculated one from the Alexandria database"}, "values": {"magnetic_order": "antiferromagnetic", "kind_of_order_is_decided_in_this_method": true, "net_moment_μB_per_formula_unit": 0.0, "site_moments_μB": {"Ni": [0.81, -0.81]}, "with_spin_orbit": {"sizes_of_spin_moments_μB": {"Ni": 0.81}}, "without_it_on_the_same_k_points": {"sizes_of_spin_moments_μB": {"Ni": 0.81}}, "list_of_orders": [{"order": "the ground state's order (spins opposed in none of the Ni–Ni pairs at 3.42 Å and all at 7.26 Å)", "energy_meV_per_magnetic_atom": -5.5}, {"order": "spins opposed in none of the Ni–Ni pairs at 3.42 Å and half at 7.26 Å", "energy_meV_per_magnetic_atom": -2.7}, {"order": "parallel spins", "energy_meV_per_magnetic_atom": 0}, {"order": "spins opposed in 1/3 of the Ni–Ni pairs at 3.42 Å and 1/6 at 7.26 Å", "energy_meV_per_magnetic_atom": 42}]}, "ground_state": {"method": "r²SCAN", "program": "dft", "energy_above_hull_meV_per_atom": 0}, "notes_on_the_results": {"notes": ["By their coarse meshes of k-points, the list's energies can be several meV off.", "Spins are parallel out to 6.82 Å, and opposed in all of the Ni–Ni pairs at 7.26 Å and in all at 8.02 Å. The spins form alternating (001) layers, 7.0 Å apart.", "This is the lowest state found from nine collinear starts. The list's distances and energies, per Ni, are from rougher runs with fewer k-points, on the structure relaxed from parallel spins. With the two compared states relaxed and with the full k-points, this state lies 8.2 meV per Ni below parallel spins. The list leaves out further states, from +43 up.", "The Ni ions lie on a symmetry axis and, by a rough count from the net moment, may have their d level partly filled, and no run started from a Jahn–Teller distortion that alternates from ion to ion. So r²SCAN could have missed a gap that needs such a distortion, or an order of the orbitals or charges."]}}